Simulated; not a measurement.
{"formula": "UOI", "space_group": "C2/m", "property": "effective masses", "method": {"name": "r²SCAN+rVV10 without spin–orbit coupling or phonons, as the bare bands' conductivity masses, averaged over each edge's carriers at 300 K", "program": "The DFT code and BoltzTraP2 26.3.1"}, "notes": ["The layers lie in the bc plane.", "A carrier's mass is the harmonic mean over directions.", "The distance to the next band is the least at one k-point, among the states within 0.1 eV of the edge.", "The moments are held in their order, which a real crystal may have lost at 300 K. Another order, even of nearly the same energy, can halve or double a heavy mass.", "Values are capped at 50 mₑ. A heavier mass is only rough, and the interpolation's noise can make it far too light.", "In reality an actinide's 5f bands are much changed by spin–orbit coupling and by correlation, which are left out, so the figures for any edge that is made of them are only a rough guide.", "The remaining notes are on the crystal's structure and ground state.", "A partly filled 5f shell has several states in r²SCAN, and a calculation can end in one that is up to 0.1 eV per atom above the lowest, with another gap and another ranking of the magnetic orders.", "The ground state's moments on uranium are the spins alone, without the orbital moments that spin–orbit coupling brings. The real moments on uranium, and their order, may be quite different, or they may vanish.", "r²SCAN puts the filled 5f levels of uranium too high and the empty ones too low, so the real gap may be much wider than r²SCAN's, as it was by 1.5 to 2 eV in our tests of three dioxides.", "With spin–orbit coupling a gap in r²SCAN+rVV10 is usually too narrow, so it needn't be nearer the real one than the gap without.", "r²SCAN+rVV10 can choose the wrong magnetic order, or give one to a crystal that really has none."], "caution": "Some of these results are doubtful; see the notes after them.", "structure": {"cell": {"a": 20.495, "b": 4.112, "c": 7.956, "beta": 95.11}, "sites": [["U", "4i", 0.1914, 0, 0.114], ["U", "4i", 0.1909, 0, 0.6116], ["O", "4i", 0.251, 0, 0.8774], ["O", "4i", 0.2556, 0, 0.3727], ["I", "4i", 0.0711, 0, 0.8335], ["I", "4i", 0.3989, 0, 0.6613]], "relaxed_in": "r²SCAN+rVV10", "starting_structure": "a calculated one from the Open Quantum Materials Database"}, "values": {"electron_mass_mₑ": 6.6, "electron_masses_by_direction_mₑ": {"along b": 2.4, "at 3° from the normal to the ab plane": 39, "at 3° from a": "over 50"}, "electron_mass_within_layers_mₑ": 4.5, "electron_density_of_states_mass_mₑ": 7.9, "effective_density_of_conduction_states_at_300_K_per_cm3": 5.6e+20, "distance_to_the_next_conduction_band_of_its_spin_eV": 0.0, "hole_mass_mₑ": 11, "hole_masses_by_direction_mₑ": {"along b": 3.6, "at 20° from c": "over 50", "at 20° from the normal to the bc plane": "over 50"}, "hole_mass_within_layers_mₑ": 7.2, "hole_density_of_states_mass_mₑ": 12, "effective_density_of_valence_states_at_300_K_per_cm3": 1e+21, "distance_to_the_next_valence_band_of_its_spin_eV": 0.0}, "ground_state": {"method": "r²SCAN+rVV10", "program": "dft", "energy_above_hull_meV_per_atom": 77, "magnetic_order": "antiferromagnetic"}, "notes_on_the_results": {"notes": ["Electrons: 2.37 mₑ along b, 39.1 at 3° from the normal to the ab plane and 240 at 3° from a, with a harmonic mean of 6.64. Within the layers the mass runs from 2.37 mₑ along b to 39.7 along c, with a harmonic mean of 4.47. Their density-of-states mass, with all bands and valleys, is 7.90 mₑ. At the edge's own wavevector, the next band of its spin lies 0.13 eV higher. Among the states within 0.1 eV of the edge, that vertical distance falls to zero.", "Holes: 3.61 mₑ along b, 710 at 20° from c and 1900 at 20° from the normal to the bc plane, with a harmonic mean of 10.8. Within the layers the mass runs from 3.61 mₑ along b to 760 along c, with a harmonic mean of 7.19, or 6.74 with the heavier counted as 50. Their density-of-states mass, with all bands and valleys, is 12.0 mₑ. Two bands of one spin meet at the edge, to within 5 meV.", "The gap of these bands, 0.85 eV, is well under HSE06's, 2.03, so their edges may be other states than the real ones, or have other shapes.", "The magnetic cell is twice as large as the crystal's primitive cell. That folds the bands, so the next band can be the same one, brought from another wavevector.", "The remaining notes are on the crystal's structure and ground state.", "The crystal lies 77 meV per atom above another structure of this formula, one built by analogy with a form of NpOI, in space group P4/nmm.", "The ground state's band edges weren't searched for again with spin–orbit coupling, so its gap with that may be too wide."], "on_the_method": {"known_error": "We have no test on magnets or on bands as narrow as its electrons' and holes', whose masses depend strongly on the functional, and whose real carriers often hop as small polarons."}}, "run_times": {"this_property": ["r²SCAN+rVV10 single point with band energies, 7 runs (24 atoms, 81 k-points, spin-polarised): from 43 s (bands at 28 k-points) to 5.2 min (bands at 320 k-points) on 16 vCPUs, summing to 14 min.", "BoltzTraP2, band interpolation and Boltzmann transport (24 atoms, 40 bands, 229 irreducible k-points): 18 s on 4 vCPUs (Intel Xeon).", "Together these used 3.7 vCPU-hours."]}}